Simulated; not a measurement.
{"formula": "Na3P3O6N3H3·H2O", "space_group": "C2", "property": "infrared spectrum", "method": {"name": "r²SCAN, from the harmonic vibrations at Γ and the Born charges", "program": "dft", "known_error": "In our tests of r²SCAN on 200 measured infrared and Raman lines of 41 crystals, half of the frequencies were within 1.6% and nine in ten within 7%, soft ones worst, but no intensity was compared with a measurement."}, "notes": ["By symmetry, the optical modes are 60A + 63B, seen in both Raman and infrared spectra.", "Only a few kinds of bond are examined in naming a mode's motion, so it may also stretch others.", "The lines are at their harmonic, transverse frequencies. Stability away from Γ wasn't calculated. Intensities are areas, averaged over directions and for a mole of the formula as it's written. A relative one has the largest as 100. Brackets give the direction of the field that is absorbed. Only the main shares of the kinetic energy are given.", "Harmonic stretches of bonds to H lie several per cent above the real ones.", "The remaining notes are on the crystal's structure and ground state.", "The gap in r²SCAN is typically 20 to 30% too narrow, by our tests."], "values": {"infrared_active_lines": 123, "strongest_line_cm-1": 3296, "its_intensity_km_per_mol": 1402, "total_intensity_km_per_mol": 13687, "highest_polar_longitudinal_frequency_cm-1": 3434, "lines": [{"frequency_cm-1": 57, "symmetry": "B (⊥ b)", "relative_intensity": 0, "raman_active": true, "kinetic_energy": "O 41%, Na 38%"}, {"frequency_cm-1": 82, "symmetry": "B (⊥ b)", "relative_intensity": 0, "raman_active": true, "kinetic_energy": "Na 43%, O 35%, P 16%"}, {"frequency_cm-1": 92, "symmetry": "A (∥ b)", "relative_intensity": 0, "raman_active": true, "kinetic_energy": "O 49%, P 29%"}, {"frequency_cm-1": 93, "symmetry": "B (⊥ b)", "relative_intensity": 3, "raman_active": true, "kinetic_energy": "Na 50%, O 25%, P 17%"}, {"frequency_cm-1": 102, "symmetry": "B (⊥ b)", "relative_intensity": 0, "raman_active": true, "kinetic_energy": "O 43%, Na 41%"}, {"frequency_cm-1": 102, "symmetry": "A (∥ b)", "relative_intensity": 0, "raman_active": true, "kinetic_energy": "O 36%, Na 32%, P 20%"}, {"frequency_cm-1": 107, "symmetry": "B (⊥ b)", "relative_intensity": 1, "raman_active": true, "kinetic_energy": "O 52%, Na 27%"}, {"frequency_cm-1": 115, "symmetry": "B (⊥ b)", "relative_intensity": 0, "raman_active": true, "kinetic_energy": "O 49%, Na 41%"}, {"frequency_cm-1": 120, "symmetry": "A (∥ b)", "relative_intensity": 0, "raman_active": true, "kinetic_energy": "O 50%, P 26%", "motion": "turns P₃O₆N₃H₃ groups"}, {"frequency_cm-1": 129, "symmetry": "B (⊥ b)", "relative_intensity": 1, "raman_active": true, "kinetic_energy": "Na 70%, O 21%"}, {"frequency_cm-1": 129, "symmetry": "A (∥ b)", "relative_intensity": 1, "raman_active": true, "kinetic_energy": "Na 41%, O 27%, P 20%"}, {"frequency_cm-1": 136, "symmetry": "A (∥ b)", "relative_intensity": 0, "raman_active": true, "kinetic_energy": "Na 56%, O 22%"}, {"frequency_cm-1": 137, "symmetry": "B (⊥ b)", "relative_intensity": 0, "raman_active": true, "kinetic_energy": "O 60%, Na 19%", "motion": "turns P₃O₆N₃H₃ groups"}, {"frequency_cm-1": 140, "symmetry": "A (∥ b)", "relative_intensity": 0, "raman_active": true, "kinetic_energy": "O 42%, P 21%, Na 21%"}, {"frequency_cm-1": 142, "symmetry": "B (⊥ b)", "relative_intensity": 1, "raman_active": true, "kinetic_energy": "Na 86%"}, {"frequency_cm-1": 144, "symmetry": "B (⊥ b)", "relative_intensity": 0, "raman_active": true, "kinetic_energy": "O 54%, Na 22%"}, {"frequency_cm-1": 145, "symmetry": "A (∥ b)", "relative_intensity": 0, "raman_active": true, "kinetic_energy": "Na 47%, O 31%"}, {"frequency_cm-1": 149, "symmetry": "A (∥ b)", "relative_intensity": 0, "raman_active": true, "kinetic_energy": "Na 66%, O 20%"}, {"frequency_cm-1": 153, "symmetry": "A (∥ b)", "relative_intensity": 0, "raman_active": true, "kinetic_energy": "Na 49%, O 45%"}, {"frequency_cm-1": 157, "symmetry": "B (⊥ b)", "relative_intensity": 1, "raman_active": true, "kinetic_energy": "Na 55%, O 28%"}, {"frequency_cm-1": 159, "symmetry": "B (⊥ b)", "relative_intensity": 2, "raman_active": true, "kinetic_energy": "Na 54%, O 30%"}, {"frequency_cm-1": 169, "symmetry": "B (⊥ b)", "relative_intensity": 2, "raman_active": true, "kinetic_energy": "Na 49%, O 33%"}, {"frequency_cm-1": 173, "symmetry": "A (∥ b)", "relative_intensity": 0, "raman_active": true, "kinetic_energy": "Na 56%, O 33%"}, {"frequency_cm-1": 178, "symmetry": "A (∥ b)", "relative_intensity": 0, "raman_active": true, "kinetic_energy": "Na 47%, O 42%"}, {"frequency_cm-1": 178, "symmetry": "B (⊥ b)", "relative_intensity": 2, "raman_active": true, "kinetic_energy": "O 50%, Na 26%"}, {"frequency_cm-1": 189, "symmetry": "B (⊥ b)", "relative_intensity": 1, "raman_active": true, "kinetic_energy": "Na 54%, O 33%"}, {"frequency_cm-1": 198, "symmetry": "A (∥ b)", "relative_intensity": 4, "raman_active": true, "kinetic_energy": "Na 51%, O 35%"}, {"frequency_cm-1": 199, "symmetry": "B (⊥ b)", "relative_intensity": 12, "raman_active": true, "kinetic_energy": "Na 68%, O 23%"}, {"frequency_cm-1": 200, "symmetry": "A (∥ b)", "relative_intensity": 4, "raman_active": true, "kinetic_energy": "O 54%, Na 27%"}, {"frequency_cm-1": 213, "symmetry": "A (∥ b)", "relative_intensity": 0, "raman_active": true, "kinetic_energy": "Na 57%, O 27%"}, {"frequency_cm-1": 214, "symmetry": "B (⊥ b)", "relative_intensity": 2, "raman_active": true, "kinetic_energy": "Na 49%, O 40%"}, {"frequency_cm-1": 223, "symmetry": "B (⊥ b)", "relative_intensity": 1, "raman_active": true, "kinetic_energy": "O 58%, Na 22%"}, {"frequency_cm-1": 227, "symmetry": "A (∥ b)", "relative_intensity": 2, "raman_active": true, "kinetic_energy": "Na 61%, O 27%"}, {"frequency_cm-1": 235, "symmetry": "B (⊥ b)", "relative_intensity": 0, "raman_active": true, "kinetic_energy": "O 57%, Na 23%"}, {"frequency_cm-1": 236, "symmetry": "A (∥ b)", "relative_intensity": 0, "raman_active": true, "kinetic_energy": "O 53%, Na 30%"}, {"frequency_cm-1": 237, "symmetry": "B (⊥ b)", "relative_intensity": 3, "raman_active": true, "kinetic_energy": "Na 53%, O 38%"}, {"frequency_cm-1": 255, "symmetry": "B (⊥ b)", "relative_intensity": 0, "raman_active": true, "kinetic_energy": "O 51%, Na 34%"}, {"frequency_cm-1": 260, "symmetry": "A (∥ b)", "relative_intensity": 0, "raman_active": true, "kinetic_energy": "Na 55%, O 31%"}, {"frequency_cm-1": 267, "symmetry": "A (∥ b)", "relative_intensity": 0, "raman_active": true, "kinetic_energy": "O 46%, Na 34%"}, {"frequency_cm-1": 297, "symmetry": "A (∥ b)", "relative_intensity": 0, "raman_active": true, "kinetic_energy": "O 75%, P 17%", "motion": "bends P₃O₆N₃H₃ groups"}, {"frequency_cm-1": 298, "symmetry": "B (⊥ b)", "relative_intensity": 0, "raman_active": true, "kinetic_energy": "O 71%", "motion": "bends P₃O₆N₃H₃ groups"}, {"frequency_cm-1": 305, "symmetry": "A (∥ b)", "relative_intensity": 0, "raman_active": true, "kinetic_energy": "O 84%", "motion": "bends P₃O₆N₃H₃ groups"}, {"frequency_cm-1": 306, "symmetry": "B (⊥ b)", "relative_intensity": 0, "raman_active": true, "kinetic_energy": "O 80%", "motion": "bends P₃O₆N₃H₃ groups"}, {"frequency_cm-1": 309, "symmetry": "B (⊥ b)", "relative_intensity": 3, "raman_active": true, "kinetic_energy": "O 68%", "motion": "bends P₃O₆N₃H₃ groups"}, {"frequency_cm-1": 315, "symmetry": "A (∥ b)", "relative_intensity": 1, "raman_active": true, "kinetic_energy": "O 63%, N 16%, P 15%", "motion": "bends P₃O₆N₃H₃ groups"}, {"frequency_cm-1": 324, "symmetry": "B (⊥ b)", "relative_intensity": 1, "raman_active": true, "kinetic_energy": "O 52%, N 40%", "motion": "bends P₃O₆N₃H₃ groups"}, {"frequency_cm-1": 326, "symmetry": "A (∥ b)", "relative_intensity": 1, "raman_active": true, "kinetic_energy": "O 45%, N 43%", "motion": "bends P₃O₆N₃H₃ groups"}, {"frequency_cm-1": 327, "symmetry": "B (⊥ b)", "relative_intensity": 0, "raman_active": true, "kinetic_energy": "O 59%, N 35%", "motion": "bends P₃O₆N₃H₃ groups"}, {"frequency_cm-1": 331, "symmetry": "A (∥ b)", "relative_intensity": 0, "raman_active": true, "kinetic_energy": "O 61%, N 32%", "motion": "bends P₃O₆N₃H₃ groups"}, {"frequency_cm-1": 366, "symmetry": "B (⊥ b)", "relative_intensity": 1, "raman_active": true, "kinetic_energy": "O 67%, P 25%", "motion": "bends P₃O₆N₃H₃ groups"}, {"frequency_cm-1": 374, "symmetry": "B (⊥ b)", "relative_intensity": 1, "raman_active": true, "kinetic_energy": "O 76%, P 16%", "motion": "bends P₃O₆N₃H₃ groups"}, {"frequency_cm-1": 378, "symmetry": "A (∥ b)", "relative_intensity": 0, "raman_active": true, "kinetic_energy": "O 71%, P 21%", "motion": "bends P₃O₆N₃H₃ groups"}, {"frequency_cm-1": 381, "symmetry": "B (⊥ b)", "relative_intensity": 2, "raman_active": true, "kinetic_energy": "O 79%", "motion": "bends P₃O₆N₃H₃ groups"}, {"frequency_cm-1": 384, "symmetry": "A (∥ b)", "relative_intensity": 0, "raman_active": true, "kinetic_energy": "O 77%, P 16%", "motion": "bends P₃O₆N₃H₃ groups"}, {"frequency_cm-1": 386, "symmetry": "A (∥ b)", "relative_intensity": 0, "raman_active": true, "kinetic_energy": "O 71%, P 20%", "motion": "bends P₃O₆N₃H₃ groups"}, {"frequency_cm-1": 476, "symmetry": "A (∥ b)", "relative_intensity": 2, "raman_active": true, "kinetic_energy": "P 50%, O 44%", "motion": "bends P₃O₆N₃H₃ groups"}, {"frequency_cm-1": 477, "symmetry": "B (⊥ b)", "relative_intensity": 0, "raman_active": true, "kinetic_energy": "P 51%, O 43%", "motion": "bends P₃O₆N₃H₃ groups"}, {"frequency_cm-1": 500, "symmetry": "B (⊥ b)", "relative_intensity": 5, "raman_active": true, "kinetic_energy": "O 57%, P 30%", "motion": "bends P₃O₆N₃H₃ groups"}, {"frequency_cm-1": 502, "symmetry": "B (⊥ b)", "relative_intensity": 7, "raman_active": true, "kinetic_energy": "O 57%, P 30%", "motion": "bends P₃O₆N₃H₃ groups"}, {"frequency_cm-1": 503, "symmetry": "A (∥ b)", "relative_intensity": 20, "raman_active": true, "kinetic_energy": "O 59%, P 28%", "motion": "bends P₃O₆N₃H₃ groups"}, {"frequency_cm-1": 509, "symmetry": "A (∥ b)", "relative_intensity": 1, "raman_active": true, "kinetic_energy": "O 60%, P 28%", "motion": "bends P₃O₆N₃H₃ groups"}, {"frequency_cm-1": 521, "symmetry": "B (⊥ b)", "relative_intensity": 5, "raman_active": true, "kinetic_energy": "N 72%", "motion": "bends P₃O₆N₃H₃ groups"}, {"frequency_cm-1": 523, "symmetry": "A (∥ b)", "relative_intensity": 0, "raman_active": true, "kinetic_energy": "N 60%, O 21%", "motion": "bends P₃O₆N₃H₃ groups"}, {"frequency_cm-1": 532, "symmetry": "B (⊥ b)", "relative_intensity": 13, "raman_active": true, "kinetic_energy": "N 37%, O 34%, P 22%", "motion": "bends P₃O₆N₃H₃ groups"}, {"frequency_cm-1": 539, "symmetry": "A (∥ b)", "relative_intensity": 11, "raman_active": true, "kinetic_energy": "N 39%, O 36%, P 20%", "motion": "bends P₃O₆N₃H₃ groups"}, {"frequency_cm-1": 542, "symmetry": "B (⊥ b)", "relative_intensity": 3, "raman_active": true, "kinetic_energy": "N 36%, O 35%, P 21%", "motion": "bends P₃O₆N₃H₃ groups"}, {"frequency_cm-1": 545, "symmetry": "A (∥ b)", "relative_intensity": 1, "raman_active": true, "kinetic_energy": "N 37%, O 36%, P 20%", "motion": "bends P₃O₆N₃H₃ groups"}, {"frequency_cm-1": 577, "symmetry": "B (⊥ b)", "relative_intensity": 7, "raman_active": true, "kinetic_energy": "H 39%, O 28%, P 28%", "motion": "bends P₃O₆N₃H₃ groups"}, {"frequency_cm-1": 598, "symmetry": "A (∥ b)", "relative_intensity": 0, "raman_active": true, "kinetic_energy": "P 40%, O 34%, H 17%", "motion": "bends P₃O₆N₃H₃ groups"}, {"frequency_cm-1": 613, "symmetry": "B (⊥ b)", "relative_intensity": 0, "raman_active": true, "kinetic_energy": "H 50%, P 22%, O 17%", "motion": "bends P₃O₆N₃H₃ groups"}, {"frequency_cm-1": 615, "symmetry": "A (∥ b)", "relative_intensity": 6, "raman_active": true, "kinetic_energy": "H 77%", "motion": "bends P₃O₆N₃H₃ groups"}, {"frequency_cm-1": 620, "symmetry": "B (⊥ b)", "relative_intensity": 6, "raman_active": true, "kinetic_energy": "H 81%", "motion": "bends P₃O₆N₃H₃ groups"}, {"frequency_cm-1": 638, "symmetry": "B (⊥ b)", "relative_intensity": 12, "raman_active": true, "kinetic_energy": "H 74%, N 16%", "motion": "bends P₃O₆N₃H₃ groups"}, {"frequency_cm-1": 654, "symmetry": "B (⊥ b)", "relative_intensity": 2, "raman_active": true, "kinetic_energy": "H 92%", "motion": "turns H₂O groups"}, {"frequency_cm-1": 663, "symmetry": "A (∥ b)", "relative_intensity": 19, "raman_active": true, "kinetic_energy": "H 75%, N 16%", "motion": "bends P₃O₆N₃H₃ groups"}, {"frequency_cm-1": 666, "symmetry": "A (∥ b)", "relative_intensity": 0, "raman_active": true, "kinetic_energy": "H 53%, N 38%", "motion": "bends P₃O₆N₃H₃ groups"}, {"frequency_cm-1": 698, "symmetry": "B (⊥ b)", "relative_intensity": 7, "raman_active": true, "kinetic_energy": "H 94%", "motion": "turns H₂O groups"}, {"frequency_cm-1": 780, "symmetry": "B (⊥ b)", "relative_intensity": 2, "raman_active": true, "kinetic_energy": "N 60%, H 23%"}, {"frequency_cm-1": 807, "symmetry": "A (∥ b)", "relative_intensity": 5, "raman_active": true, "kinetic_energy": "H 71%", "motion": "turns H₂O groups"}, {"frequency_cm-1": 812, "symmetry": "B (⊥ b)", "relative_intensity": 0, "raman_active": true, "kinetic_energy": "N 47%, P 35%", "motion": "stretches P–N"}, {"frequency_cm-1": 821, "symmetry": "A (∥ b)", "relative_intensity": 2, "raman_active": true, "kinetic_energy": "N 44%, P 34%", "motion": "stretches P–N"}, {"frequency_cm-1": 822, "symmetry": "B (⊥ b)", "relative_intensity": 11, "raman_active": true, "kinetic_energy": "H 76%", "motion": "turns H₂O groups"}, {"frequency_cm-1": 831, "symmetry": "B (⊥ b)", "relative_intensity": 7, "raman_active": true, "kinetic_energy": "N 35%, P 28%, H 27%", "motion": "stretches P–N"}, {"frequency_cm-1": 832, "symmetry": "A (∥ b)", "relative_intensity": 2, "raman_active": true, "kinetic_energy": "N 38%, H 32%, P 16%"}, {"frequency_cm-1": 836, "symmetry": "A (∥ b)", "relative_intensity": 0, "raman_active": true, "kinetic_energy": "H 49%, N 26%"}, {"frequency_cm-1": 870, "symmetry": "B (⊥ b)", "relative_intensity": 0, "raman_active": true, "kinetic_energy": "N 71%, P 15%", "motion": "stretches P–N antisymmetrically"}, {"frequency_cm-1": 874, "symmetry": "A (∥ b)", "relative_intensity": 0, "raman_active": true, "kinetic_energy": "N 72%, P 15%", "motion": "stretches P–N antisymmetrically"}, {"frequency_cm-1": 885, "symmetry": "B (⊥ b)", "relative_intensity": 9, "raman_active": true, "kinetic_energy": "H 90%", "motion": "turns H₂O groups"}, {"frequency_cm-1": 915, "symmetry": "A (∥ b)", "relative_intensity": 5, "raman_active": true, "kinetic_energy": "H 93%", "motion": "turns H₂O groups"}, {"frequency_cm-1": 943, "symmetry": "A (∥ b)", "relative_intensity": 43, "raman_active": true, "kinetic_energy": "N 62%, P 20%, H 18%", "motion": "stretches P–N"}, {"frequency_cm-1": 952, "symmetry": "B (⊥ b)", "relative_intensity": 26, "raman_active": true, "kinetic_energy": "N 63%, P 22%", "motion": "stretches P–N"}, {"frequency_cm-1": 953, "symmetry": "A (∥ b)", "relative_intensity": 6, "raman_active": true, "kinetic_energy": "N 66%, P 18%", "motion": "stretches P–N"}, {"frequency_cm-1": 961, "symmetry": "B (⊥ b)", "relative_intensity": 19, "raman_active": true, "kinetic_energy": "N 61%, P 21%, H 16%", "motion": "stretches P–N"}, {"frequency_cm-1": 1033, "symmetry": "B (⊥ b)", "relative_intensity": 2, "raman_active": true, "kinetic_energy": "O 73%, P 24%", "motion": "stretches P–O symmetrically"}, {"frequency_cm-1": 1036, "symmetry": "A (∥ b)", "relative_intensity": 29, "raman_active": true, "kinetic_energy": "O 71%, P 26%", "motion": "stretches P–O symmetrically"}, {"frequency_cm-1": 1052, "symmetry": "B (⊥ b)", "relative_intensity": 30, "raman_active": true, "kinetic_energy": "O 73%, P 25%", "motion": "stretches P–O symmetrically"}, {"frequency_cm-1": 1058, "symmetry": "A (∥ b)", "relative_intensity": 0, "raman_active": true, "kinetic_energy": "O 73%, P 25%", "motion": "stretches P–O symmetrically"}, {"frequency_cm-1": 1099, "symmetry": "B (⊥ b)", "relative_intensity": 9, "raman_active": true, "kinetic_energy": "O 69%, P 31%", "motion": "stretches P–O symmetrically"}, {"frequency_cm-1": 1108, "symmetry": "A (∥ b)", "relative_intensity": 0, "raman_active": true, "kinetic_energy": "O 67%, P 31%", "motion": "stretches P–O symmetrically"}, {"frequency_cm-1": 1187, "symmetry": "A (∥ b)", "relative_intensity": 0, "raman_active": true, "kinetic_energy": "O 52%, P 39%", "motion": "stretches P–O antisymmetrically"}, {"frequency_cm-1": 1189, "symmetry": "B (⊥ b)", "relative_intensity": 50, "raman_active": true, "kinetic_energy": "O 53%, P 42%", "motion": "stretches P–O antisymmetrically"}, {"frequency_cm-1": 1191, "symmetry": "B (⊥ b)", "relative_intensity": 16, "raman_active": true, "kinetic_energy": "O 53%, P 38%", "motion": "stretches P–O antisymmetrically"}, {"frequency_cm-1": 1195, "symmetry": "A (∥ b)", "relative_intensity": 0, "raman_active": true, "kinetic_energy": "O 54%, P 37%", "motion": "stretches P–O antisymmetrically"}, {"frequency_cm-1": 1209, "symmetry": "B (⊥ b)", "relative_intensity": 59, "raman_active": true, "kinetic_energy": "O 51%, P 41%", "motion": "stretches P–O antisymmetrically"}, {"frequency_cm-1": 1229, "symmetry": "A (∥ b)", "relative_intensity": 0, "raman_active": true, "kinetic_energy": "O 52%, P 43%", "motion": "stretches P–O antisymmetrically"}, {"frequency_cm-1": 1290, "symmetry": "B (⊥ b)", "relative_intensity": 0, "raman_active": true, "kinetic_energy": "H 85%", "motion": "bends P₃O₆N₃H₃ groups"}, {"frequency_cm-1": 1331, "symmetry": "A (∥ b)", "relative_intensity": 0, "raman_active": true, "kinetic_energy": "H 87%", "motion": "bends P₃O₆N₃H₃ groups"}, {"frequency_cm-1": 1348, "symmetry": "A (∥ b)", "relative_intensity": 20, "raman_active": true, "kinetic_energy": "H 72%", "motion": "bends P₃O₆N₃H₃ groups"}, {"frequency_cm-1": 1349, "symmetry": "B (⊥ b)", "relative_intensity": 8, "raman_active": true, "kinetic_energy": "H 78%", "motion": "bends P₃O₆N₃H₃ groups"}, {"frequency_cm-1": 1367, "symmetry": "B (⊥ b)", "relative_intensity": 8, "raman_active": true, "kinetic_energy": "H 76%", "motion": "bends P₃O₆N₃H₃ groups"}, {"frequency_cm-1": 1373, "symmetry": "A (∥ b)", "relative_intensity": 0, "raman_active": true, "kinetic_energy": "H 80%", "motion": "bends P₃O₆N₃H₃ groups"}, {"frequency_cm-1": 1661, "symmetry": "A (∥ b)", "relative_intensity": 4, "raman_active": true, "kinetic_energy": "H 94%", "motion": "bends H₂O groups"}, {"frequency_cm-1": 1682, "symmetry": "A (∥ b)", "relative_intensity": 7, "raman_active": true, "kinetic_energy": "H 93%", "motion": "bends H₂O groups"}, {"frequency_cm-1": 3293, "symmetry": "A (∥ b)", "relative_intensity": 10, "raman_active": true, "kinetic_energy": "H 94%", "motion": "stretches N–H"}, {"frequency_cm-1": 3296, "symmetry": "B (⊥ b)", "relative_intensity": 100, "raman_active": true, "kinetic_energy": "H 92%", "motion": "stretches O–H antisymmetrically"}, {"frequency_cm-1": 3300, "symmetry": "B (⊥ b)", "relative_intensity": 40, "raman_active": true, "kinetic_energy": "H 93%", "motion": "stretches N–H"}, {"frequency_cm-1": 3308, "symmetry": "A (∥ b)", "relative_intensity": 48, "raman_active": true, "kinetic_energy": "H 95%", "motion": "stretches O–H symmetrically"}, {"frequency_cm-1": 3344, "symmetry": "A (∥ b)", "relative_intensity": 0, "raman_active": true, "kinetic_energy": "H 93%", "motion": "stretches N–H"}, {"frequency_cm-1": 3359, "symmetry": "B (⊥ b)", "relative_intensity": 31, "raman_active": true, "kinetic_energy": "H 93%", "motion": "stretches N–H"}, {"frequency_cm-1": 3363, "symmetry": "A (∥ b)", "relative_intensity": 12, "raman_active": true, "kinetic_energy": "H 93%", "motion": "stretches N–H"}, {"frequency_cm-1": 3368, "symmetry": "B (⊥ b)", "relative_intensity": 80, "raman_active": true, "kinetic_energy": "H 93%", "motion": "stretches N–H"}, {"frequency_cm-1": 3404, "symmetry": "A (∥ b)", "relative_intensity": 29, "raman_active": true, "kinetic_energy": "H 96%", "motion": "stretches O–H symmetrically"}, {"frequency_cm-1": 3422, "symmetry": "B (⊥ b)", "relative_intensity": 50, "raman_active": true, "kinetic_energy": "H 92%", "motion": "stretches O–H antisymmetrically"}]}, "structure": {"cell": {"a": 9.814, "b": 12.214, "c": 7.627, "beta": 104.12}, "sites": [["Na", "2a", 0, 0, 0], ["Na", "2a", 0, 0.3001, 0], ["Na", "4c", 0.12, 0.1569, 0.3839], ["Na", "4c", 0.2244, 0.4468, 0.4306], ["P", "4c", 0.1386, 0.5338, 0.8076], ["P", "4c", 0.1451, 0.7758, 0.8291], ["P", "4c", 0.2293, 0.1463, 0.8431], ["O", "2b", 0, 0.3017, 0.5], ["O", "2b", 0, 0.9911, 0.5], ["O", "4c", 0.0186, 0.4523, 0.7657], ["O", "4c", 0.032, 0.8619, 0.792], ["O", "4c", 0.0787, 0.1488, 0.8541], ["O", "4c", 0.224, 0.2937, 0.2368], ["O", "4c", 0.2355, 0.6353, 0.3368], ["O", "4c", 0.2363, 0.0143, 0.2687], ["N", "4c", 0.0708, 0.6575, 0.7418], ["N", "4c", 0.192, 0.7593, 0.0551], ["N", "4c", 0.1916, 0.5385, 0.0345], ["H", "4c", 0.0101, 0.9427, 0.6059], ["H", "4c", 0.0226, 0.3506, 0.6052], ["H", "4c", 0.0368, 0.6585, 0.2972], ["H", "4c", 0.1246, 0.7958, 0.1207], ["H", "4c", 0.1168, 0.507, 0.0929]], "relaxed_in": "r²SCAN", "starting_structure": "a measured one from the Crystallography Open Database"}, "ground_state": {"method": "r²SCAN", "program": "dft", "energy_above_hull_meV_per_atom": 27, "magnetic_order": "none"}, "notes_on_the_results": {"notes": ["The Born charges, as means over directions and each element's atoms, are 1.15 for Na, 2.92 for P, −1.44 for O, −1.57 for N and 0.52 for H. A line's dipole needn't follow from the mean Born charges, since their principal values run from −2.23 to −0.88 for O, from −2.16 to −1.10 for N and from 0.11 to 1.38 for H."]}, "run_times": {"this_property": ["r²SCAN DFPT Γ-point phonons, permittivity and Born charges with their ground state (42 atoms, 3×3×3 k-mesh, further k-points of its own for the field's response): 4.5 min on 16 vCPUs (Intel Xeon)."]}}